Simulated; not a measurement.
{"formula": "Ca4PdAgAu2", "space_group": "R-3m", "property": "optical response and colour of a metal", "method": {"name": "r²SCAN", "program": "dft", "known_error": "In our tests on 21 metals, its reflectance near 633 nm missed the measured one by 4 percentage points in the median, but by 19 to 28 in copper, TiN and AuAl₂, and in an earlier test by 38 in VN."}, "notes": ["The spectrum is that of independent particles, without local fields or spin–orbit coupling. The free electrons' damping isn't calculated, but taken as 0.1 eV. The transitions between bands are smeared by 0.1 eV, and their lifetimes, which would smooth peaks and dips, are left out.", "A reflectance is a flat surface's at normal incidence, and the colour is that of its mirror reflection in daylight. They and ε are means over polarisations. The film is free-standing and has that mean ε, and the sunlight is AM1.5G. The sphere is far smaller than the wavelength, and a value for a range is a mean over photon energy.", "r²SCAN puts the filled d bands of Au too high, so any transitions from them begin too low, in a true metal by some tenths of an eV.", "The lowest plasmon is taken as the first energy at which ε₁ rises through zero with an ε₂ under 2, or under 5 if that zero is sharp. The strongest peak of energy loss can lie far higher."], "structure": {"cell": {"a": 5.097, "c": 24.852}, "sites": [["Ca", "6c", 0, 0, 0.1217], ["Ca", "6c", 0, 0, 0.3719], ["Pd", "3a", 0, 0, 0], ["Ag", "3b", 0, 0, 0.5], ["Au", "6c", 0, 0, 0.2481]], "relaxed_in": "r²SCAN", "starting_structure": "a calculated one from the Alexandria database"}, "values": {"unscreened_plasma_energy_of_free_electrons_eV": 5.73, "least_unscreened_plasma_energy_over_polarisations_eV": 5.59, "polarisation_of_plasmon_and_onset": "none, as they are those of the mean ε", "lowest_plasmon_eV": 7.33, "interband_onset_eV": null, "reflectance_percent": {"450 nm": 51, "550 nm": 63, "633 nm": 65, "650 nm": 65}, "permittivity_at_633_nm": {"ε1": -9.0, "ε2": 11}, "interband_ε2": {"0.5 eV": 18, "0.75 eV": 5.5, "1 eV": 4.8, "1.25 eV": 7.2, "1.5 eV": 12, "2 eV": 10, "3 eV": 5.1, "5 eV": 5.2}, "plasmonic_quality_−ε1/ε2_at_633_nm": 0.81, "colour_CIELAB": {"L*": 83, "a*": -1, "b*": 10, "C*": 10}, "sunlight_absorbed_by_an_opaque_piece_percent": 32, "daylight_through_a_10_nm_film_percent": 43, "width_of_hyperbolic_range_eV": 0.0, "absorption_of_a_small_sphere_in_water_um2_per_um3": {"400 to 700 nm": 37, "700 to 1350 nm": 7.9}, "mean_interband_ε2_from_800_to_2500_nm": 7.7}, "ground_state": {"method": "r²SCAN", "program": "dft", "energy_above_hull_meV_per_atom": 38, "magnetic_order": "none"}, "notes_on_the_results": {"notes": ["The free electrons' plasma energy is 5.73 eV (5.8 across c and 5.6 along c). The mean ε₁ first rises through zero at 4.00 eV, but with an ε₂ of 2.2 that is too damped to count as a plasmon. With such a loss a zero counts only if its width is under a fifth of its energy, and this one's width is 0.85 eV. The lowest zero that is sharp, or has little loss, is the plasmon at 7.33 eV. By axis, the lowest plasmons are: 7.35 eV (a zero at 4.00 eV is too damped) across c and 4.01 eV along c.", "Up to 8 eV, the mean ε₂ of the transitions between bands has local peaks of 14 at 1.7 eV, 5.5 at 4.9 eV and 4.4 at 5.9 eV. It is already over 1 at 0.3 eV, the lowest energy that is looked at, so no onset is given. A clear window, in which it stays under 1 just above the plasmon, is looked for only where the plasmon lies under 5 eV.", "Between 0.5 and 5 eV, a small sphere of it in water absorbs with its most prominent peak at 3.60 eV, where its cross-section for each volume is 95 μm² per μm³ and ε is −1.9 + 3.0i. The sphere's plasmon needs ε₁ near −3.5 and a small ε₂.", "From 6.88 eV to 7.01 eV, ε₁ is negative for one polarisation and positive for another. But to count as hyperbolic it has to be larger in size than ε₂ in both, and no such range is 0.05 eV wide. Within that stretch it comes nearest at 6.96 eV, where ε is 0.08 + 3.2i across c and −0.12 + 3.4i along c."]}, "run_times": {"this_property": ["r²SCAN single point with independent-particle optics (8 atoms, 392 k-points, 137 bands, k·p interpolation between the k-points): 1.9 min on 4 vCPUs (AMD EPYC)."]}}